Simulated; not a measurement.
{"formula": "Sc4Ru3Al", "space_group": "R-3m", "property": "surface energy and work function", "of": {"face": "(0 1 -1 2)", "terminations": ["2 Sc, with 2 Ru at 0.94 Å beneath it as cut", "RuAl, with 2 Sc at 0.93 Å beneath it as cut"]}, "method": {"name": "r²SCAN on a slab", "program": "dft", "known_error": "In our r²SCAN tests, work functions were 0.2 eV too low on average and up to 0.7 (37 faces of 16 crystals), and five elements' mean surface energies within 21% of measurement; compounds' are untested."}, "notes": ["The surface stress is rough: in our test on one face of a metal, it went from 0.8 to 1.9 N/m with the mesh and the thickness.", "The cut breaks 22.1 Sc–Ru (2.69 to 2.86 Å), 16.5 Sc–Sc (3.13 to 3.38 Å), 11.0 Sc–Al (2.84 to 2.90 Å) and 8.3 Ru–Al (3.19 Å) bonds per nm², for the two new faces together.", "The slab's two sides differ, so its energy and stress are their means, and any pair of numbers is in the order of the terminations.", "The slab is bare and stoichiometric. A learned potential (PET-OMat) chose its cut and starting positions, from which r²SCAN relaxed it, with its middle held. A reconstruction may have been missed, and no other thickness was tried."], "caution": "The crystal's structure or ground state is in some doubt; see the notes after the results.", "values": {"mean_surface_energy_J_per_m2": 2.07, "work_function_eV": [3.01, 3.99], "mean_tensile_surface_stress_averaged_over_directions_N_per_m": 2.0, "outer_atoms_move_out_from_slab_middle_A": [{"Sc": {"least": -0.12, "greatest": -0.01}}, {"Ru": -0.34, "Al": -0.26}]}, "structure": {"cell": {"a": 4.569, "c": 22.464}, "sites": [["Sc", "6c", 0, 0, 0.1197], ["Sc", "6c", 0, 0, 0.371], ["Ru", "3a", 0, 0, 0], ["Ru", "6c", 0, 0, 0.2468], ["Al", "3b", 0, 0, 0.5]], "relaxed_in": "r²SCAN", "starting_structure": "a guess, made by putting other elements into another crystal's structure, and relaxing or resizing it with learned potentials", "slab": {"atoms": 24, "thickness_A": 11.2, "surface_cell": {"a": 4.57, "b": 7.94, "gamma": 90.0}}}, "ground_state": {"method": "r²SCAN", "program": "dft", "energy_above_hull_meV_per_atom": 3, "magnetic_order": "none"}, "notes_on_the_results": {"notes": ["Another cut of this face gives 1.98 J/m², as the mean of its two sides.", "Another cut of this face gives 2.01 J/m².", "The remaining notes are on the crystal's structure and ground state.", "Learned potentials relaxed some other structures of this formula and put them higher, and DFT didn't calculate them, so one may still be lower."]}, "run_times": {"this_property": ["The learned potential PET-OMat, first guess at the structure, which DFT may not use (8 atoms): 7 s on 4 vCPUs (AMD EPYC).", "The learned potential PET-OMat, screening and relaxations of candidate slabs, 3 runs (at most 112 atoms): from 40 s (1 face) to 4.2 min (14 faces) on 16 vCPUs (AMD EPYC), summing to 5.7 min.", "r²SCAN relaxation in a fixed cell, 7 runs (cell with vacuum): from 19 s (16 atoms, 64 k-points, 5 steps) to 6.0 min (48 atoms, 20 k-points, 12 steps) on 16 vCPUs (Intel Xeon), summing to 14 min.", "r²SCAN single point, 10 runs: from 41 s (24 atoms, 84 k-points, cell with vacuum) to 2.9 min (48 atoms, 42 k-points, cell with vacuum) on 16 vCPUs (Intel Xeon), summing to 13 min.", "r²SCAN single point, 3 runs: from 41 s (16 atoms, 144 k-points, cell with vacuum) to 1.8 min (8 atoms, 1,428 k-points) on 4 vCPUs (Intel Xeon), summing to 3.4 min.", "Together these used 9.0 vCPU-hours.", "These runs were for 7 cuts of its faces together."]}}